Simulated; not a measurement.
{"formula": "CuCrHfS4", "space_group": "P2/m", "property": "orbital make-up of the electronic states", "method": {"name": "r²SCAN, with Löwdin's projections of the states", "program": "our DFT code", "known_error": "In our tests on 61 crystals, our DFT code and VASP agreed within 0.05 eV on a centre and 1 point on a share nine times in ten, but another choice of orbitals often changes a share by 10 to 60% of itself, and typically moves a centre by 0.1 eV, or by 0.3 for an early metal's d and 0.7 for a metal's p."}, "notes": ["Our DFT code projects the states on free atoms' orbitals, made orthogonal by Löwdin's method, and our own script averages over energy, so counts and shares are approximate.", "A shell's centre is the mean energy of the middle 80% of its filled states, over all its element's atoms, and its marks are the means around their 10% and 90% points. Its count includes its share of the bonds, so a formally empty shell has one too.", "The shares of the highest filled and the lowest empty state are means over any states that are degenerate with them. Those within 0.3 eV can differ, since a flatter band nearby can outweigh that state.", "The rest of the states lies in shells that aren't named, such as most elements' outer s, or in no orbital, as between the atoms. Most metals' empty p shells aren't projected on, so their neighbours' counts and shares take in part of that weight.", "These states are calculated without spin–orbit coupling, which would split Hf 5d.", "The remaining notes are on the crystal's structure and ground state.", "r²SCAN can choose the wrong magnetic order, or give one to a crystal that really has none."], "caution": "The crystal's structure or ground state is in some doubt; see the notes after the results.", "structure": {"cell": {"a": 6.089, "b": 3.598, "c": 12.14, "beta": 98.19}, "sites": [["Cu", "1a", 0, 0, 0], ["Cu", "1h", 0.5, 0.5, 0.5], ["Cr", "2m", 0.0529, 0, 0.2476], ["Hf", "2n", 0.5484, 0.5, 0.24], ["S", "2m", 0.3383, 0, 0.121], ["S", "2m", 0.2471, 0, 0.6399], ["S", "2n", 0.1287, 0.5, 0.8696], ["S", "2n", 0.2343, 0.5, 0.3591]], "relaxed_in": "r²SCAN", "starting_structure": "a calculated one from the Materials Project"}, "values": {"filled_shells": {"Cu 3d": {"electrons_per_atom": 9.7, "centre_eV": -1.86, "lower_mark_eV": -3.7, "upper_mark_eV": -0.8}, "Cr 3d": {"electrons_per_atom": 4.7, "centre_eV": -2.67, "lower_mark_eV": -5.7, "upper_mark_eV": -1.1}, "Hf 5d": {"electrons_per_atom": 2.6, "centre_eV": null, "lower_mark_eV": null, "upper_mark_eV": -1.7}, "S 3p": {"electrons_per_atom": 4.7, "centre_eV": -3.54, "lower_mark_eV": -5.5, "upper_mark_eV": -1.2}}, "shares_within_0.3_eV_of_the_valence_band_top_percent": {"S 3p": 49, "Cu 3d": 36, "Hf 5d": 7, "Cr 3d": 4, "the rest": 5}, "shares_within_0.3_eV_of_the_conduction_band_bottom_percent": {"Cr 3d": 38, "Hf 5d": 30, "S 3p": 17, "Cu 3d": 2, "the rest": 13}, "shares_of_the_highest_filled_state_percent": {"S 3p": 52, "Cu 3d": 35, "Hf 5d": 6, "Cr 3d": 2, "the rest": 5}, "shares_of_the_lowest_empty_state_percent": {"Hf 5d": 59, "Cr 3d": 15, "S 3p": 14, "Cu 3d": 1, "the rest": 11}}, "ground_state": {"method": "r²SCAN", "program": "our DFT code", "energy_above_hull_meV_per_atom": 88, "magnetic_order": "antiferromagnetic"}, "notes_on_the_results": {"notes": ["Part of Hf 5d lies far down, among the s bands, which pull its lower mark down to −12.5 eV, and can pull its centre too, which comes out at −4.66 eV, so neither is given as a value.", "Energies are from the valence-band top, and states are counted down to −12 eV, or −17 for Cr 3d, Hf 5d and S 3p. A shell may have gaps between its marks, so its centre is a mean and needn't be a level. Weight in a distant band can pull a mark far out, and the centre too.", "The remaining notes are on the crystal's structure and ground state.", "The crystal's relaxation moved far from the starting structure.", "The crystal lies 88 meV per atom above another structure of this formula, one from the Materials Project in space group Imma.", "Without a U, the gap in r²SCAN of a compound with moments on an open d shell can be several times too narrow."]}, "run_times": {"this_property": ["Our DFT code, r²SCAN single point with density of states (28 atoms, 72 k-points, 400-point k-mesh for the density of states, spin-polarised): 3.1 min on 16 vCPUs (Intel Xeon)."]}}